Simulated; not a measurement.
{"material": "amorphous SiO₂/largely crystalline HfO₂ with an oxide layer of 75% Ce and 25% Al", "family": "dipole layers between amorphous silica and largely crystalline hafnia", "design": {"dopant": "Al", "codopant": "Ce", "share": 75}, "added_cations_1e14_per_cm2": {"Al": 1.81, "Ce": 5.44}, "method": "Learned potentials made this structure. NEP89 quenched the two films, and PET-MAD relaxed them, and then, with every mass set to 25 u, melted the middle of the stack at 5000 K, held it at 3200 K for 4.5 ps, cooled it to 1400 K in 9 ps and then to 100 K, and relaxed it. r²SCAN at 500 eV (PAW, Γ point, dipole correction) then relaxed it for up to 12 steps, towards 0.12 eV/Å. Atoms tagged 0 stayed where the potentials put them, and those tagged 2 moved as one body. The undoped stacks' and crystalline oxides' values were calculated beforehand in the DFT code, with the same PAW files. A threshold shift is the vacuum step of a blank, which is the same stack with a layer of HfO₂, less this stack's.", "check_against_measurements": "This method missed its check: for six elements, differences between mean shifts were 0.32 V off, where 0.25 was allowed and predicting no change gives 0.44. That supports a large change's direction, and not its size. The other quantities are unchecked. Measured with Al alone, in other stacks: +40 mV for each 10¹⁴/cm² (Suarez-Segovia et al., IEEE Electron Device Letters), and +0.12 V for 0.56 nm of its oxide (Zheng et al., IEEE Transactions on Electron Devices, 2022). No measured shift was compared for Ce.", "limits": "There is no silicon channel, gate metal or fixed charge, and the layer was put at the interface by hand. The potentials have no explicit long-range electrostatics. PET-MAD's energies favour large dipoles more than r²SCAN's do, so it probably exaggerates differences between layers. The slab's free faces can set its gap. The melt's height is fixed by an assumed volume for each oxide, which the added thickness mostly repeats.", "note": "This is one small glass. Its step scatters from glass to glass by 0.6 to 1.2 V, depending on the layer, so only the mean of many is a prediction. A state's shares are as the DFT code divides it among the atoms, and another division would give other shares.", "zero_of_the_shifts": "The blank only adds HfO₂ to HfO₂, which should shift nothing, yet its vacuum step lies 0.26 ± 0.05 V from that of the stack with no layer, for an unknown cause. So the zero of these shifts is unsure by about that much, and those from the blank were mostly more negative than the measured ones.", "threshold_shift_of_all_cells_V": {"mean": -0.369, "standard_error": 0.062, "cells": 121, "mean_from_the_stack_with_no_layer": -0.102}, "left_out_of_the_mean_because": "the gap was under 0.2 eV", "r2SCAN": {"vacuum_step_hafnia_less_silica_eV": 0.303, "slab_gap_eV": 0.091, "highest_filled_state_shares": {"Si": 0.0, "O": 0.95, "Hf": 0.05, "Al": 0.0, "Ce": 0.0}, "lowest_empty_state_shares": {"Si": 0.0, "O": 0.04, "Hf": 0.0, "Al": 0.0, "Ce": 0.96}, "threshold_shift_V": -1.699, "largest_force_left_eV_per_angstrom": 0.085, "dopants": {"Al": {"effective_coordination_number": 3.88, "oxygen_bond_angstrom": 1.771, "share_of_its_oxygens_on_Si": 0.29, "share_of_its_oxygens_on_Hf": 0.43}, "Ce": {"effective_coordination_number": 4.58, "oxygen_bond_angstrom": 2.213, "share_of_its_oxygens_on_Si": 0.36, "share_of_its_oxygens_on_Hf": 0.6}}, "Si_O_Si_bridges": 41, "oxygens_on_one_Si": 14, "O_O_bonds": 0}, "structure_from_the_learned_potentials": {"cell_angstrom": [10.5, 10.5, 29.0], "elements": "Si O O Si O O O O O O O O O O Si O O O O Si O Si O Si O O O Si O O Si O Si Si O O O O O Si O O Si Si Si Si Si O O O O O O Si Si O O O Si Si Si Si O O O O O O Si Si O O O O Hf O O Hf Hf O O Hf O O O O O Hf Hf O O Hf Hf O O Hf O O O O O Hf O O O Hf Hf Hf O O Hf O O O Hf O O O O O O O O Hf O Hf Hf Hf Hf O O O O O O O O Hf Hf Hf Hf O O O O Al Ce Ce Ce Ce O O O O O O O O O Ce O O O Al Ce O O", "tags": "10011111001101001000000010101101100110010001010000011001001111001111100122122122222111111222112121112121222112121222112211221121211122121222111111111111111111111111111", "positions_angstrom": [[6.181, 5.933, 9.492], [6.033, 1.217, 6.143], [3.886, 8.082, 8.459], [6.049, 6.661, 12.207], [0.669, 0.354, 13.25], [1.0, 6.545, 11.681], [10.181, 0.458, 9.545], [6.899, 7.406, 9.272], [4.447, 2.524, 7.87], [1.002, 2.716, 5.106], [0.403, 2.062, 11.298], [8.494, 0.658, 12.74], [8.086, 0.843, 7.829], [1.551, 7.961, 9.617], [3.244, 1.565, 8.399], [6.092, 9.52, 7.675], [1.789, 4.185, 11.045], [9.304, 9.105, 7.878], [6.905, 5.936, 5.872], [1.547, 9.244, 5.71], [5.449, 5.414, 8.122], [9.769, 4.477, 8.339], [0.288, 3.91, 7.239], [2.596, 6.413, 5.833], [5.843, 1.022, 12.591], [10.462, 9.365, 5.431], [8.028, 9.768, 10.067], [6.982, 0.121, 6.845], [4.99, 7.101, 13.334], [7.685, 2.884, 11.792], [2.14, 1.703, 5.721], [9.576, 4.789, 11.545], [5.392, 7.62, 14.874], [4.805, 9.402, 8.646], [7.857, 9.764, 5.777], [9.081, 3.402, 9.369], [2.615, 8.851, 11.906], [8.753, 5.523, 7.649], [1.642, 5.239, 5.235], [1.888, 2.576, 11.081], [5.622, 3.816, 5.97], [9.032, 7.354, 5.814], [8.516, 5.862, 6.085], [7.258, 1.725, 12.922], [4.952, 2.414, 6.319], [1.811, 1.467, 13.622], [9.152, 8.893, 6.243], [4.192, 6.049, 5.814], [2.104, 0.169, 5.169], [2.278, 7.878, 5.128], [9.487, 4.816, 5.224], [2.756, 1.981, 9.854], [10.427, 8.788, 11.534], [5.515, 5.344, 6.486], [2.284, 7.912, 8.21], [5.396, 9.441, 10.164], [2.138, 6.531, 7.388], [2.01, 1.713, 7.357], [8.948, 10.355, 8.8], [1.373, 8.089, 11.219], [0.546, 5.207, 10.886], [8.362, 3.946, 10.774], [3.814, 0.082, 8.237], [1.738, 9.137, 7.314], [0.207, 5.407, 9.324], [2.766, 2.787, 16.237], [7.269, 5.802, 12.747], [3.864, 1.209, 18.253], [6.857, 8.682, 10.291], [0.465, 4.179, 5.649], [3.65, 2.209, 5.372], [6.874, 8.126, 11.815], [7.292, 10.113, 23.827], [2.044, 3.102, 23.845], [7.244, 8.255, 19.606], [2.044, 10.107, 23.832], [4.487, 6.599, 23.894], [10.441, 10.008, 18.516], [5.916, 3.102, 22.353], [9.731, 3.106, 23.891], [7.291, 3.11, 23.821], [0.671, 10.108, 22.361], [9.733, 6.609, 23.884], [1.133, 1.263, 18.374], [9.229, 8.581, 19.353], [6.519, 10.12, 20.138], [3.165, 6.676, 19.364], [0.441, 8.116, 15.626], [7.002, 4.865, 19.661], [2.043, 6.609, 23.843], [4.487, 3.097, 23.888], [0.673, 3.109, 22.37], [2.103, 4.901, 19.641], [1.188, 8.357, 18.292], [10.056, 4.857, 22.075], [2.54, 1.39, 19.844], [2.08, 8.355, 21.881], [0.999, 10.066, 20.246], [3.344, 3.294, 19.667], [7.423, 2.068, 14.531], [7.328, 8.357, 21.876], [3.072, 7.046, 17.212], [10.054, 8.358, 22.069], [8.365, 6.171, 18.987], [2.083, 4.86, 21.888], [8.586, 8.358, 23.458], [3.336, 1.35, 23.466], [7.184, 1.484, 19.62], [7.873, 10.381, 16.011], [7.33, 4.865, 21.872], [10.029, 0.281, 11.558], [4.487, 10.1, 23.891], [6.131, 6.646, 20.272], [9.733, 10.108, 23.884], [8.583, 1.357, 23.455], [7.327, 1.358, 21.869], [9.576, 8.906, 14.277], [4.597, 6.743, 15.946], [10.055, 1.36, 22.071], [4.8, 1.35, 22.07], [2.913, 0.538, 14.346], [0.887, 3.053, 20.277], [4.805, 4.854, 22.078], [3.336, 8.349, 23.467], [5.994, 3.038, 20.22], [10.178, 6.772, 18.503], [8.583, 4.857, 23.458], [2.601, 8.613, 19.858], [5.917, 10.103, 22.358], [0.718, 6.482, 20.231], [6.723, 1.896, 17.693], [4.896, 9.189, 14.78], [2.08, 1.362, 21.881], [4.803, 8.351, 22.076], [3.721, 8.827, 17.999], [7.293, 6.608, 23.837], [0.277, 10.173, 16.383], [0.674, 6.608, 22.366], [5.922, 6.604, 22.364], [3.339, 4.85, 23.471], [10.097, 2.724, 18.71], [9.997, 2.642, 16.628], [9.044, 0.901, 18.976], [5.888, 4.712, 18.027], [7.026, 7.681, 15.008], [6.721, 1.242, 16.052], [9.666, 0.939, 15.082], [1.292, 4.064, 16.152], [3.487, 10.415, 16.5], [4.582, 3.176, 17.711], [9.319, 7.887, 16.836], [3.562, 10.218, 20.321], [5.26, 6.213, 10.834], [7.242, 4.878, 10.069], [2.722, 2.011, 12.371], [2.41, 8.456, 15.736], [1.066, 6.432, 16.714], [8.419, 3.329, 19.556], [0.39, 4.646, 18.344], [4.272, 10.036, 12.864], [5.019, 1.223, 15.866], [0.9, 2.57, 14.347], [10.42, 6.454, 14.387], [7.74, 8.603, 16.372], [9.039, 7.189, 13.177], [6.732, 8.49, 17.758], [2.927, 4.929, 17.6]]}, "structure_after_r2SCAN": {"cell_angstrom": [10.5, 10.5, 29.0], "elements": "Si O O Si O O O O O O O O O O Si O O O O Si O Si O Si O O O Si O O Si O Si Si O O O O O Si O O Si Si Si Si Si O O O O O O Si Si O O O Si Si Si Si O O O O O O Si Si O O O O Hf O O Hf Hf O O Hf O O O O O Hf Hf O O Hf Hf O O Hf O O O O O Hf O O O Hf Hf Hf O O Hf O O O Hf O O O O O O O O Hf O Hf Hf Hf Hf O O O O O O O O Hf Hf Hf Hf O O O O Al Ce Ce Ce Ce O O O O O O O O O Ce O O O Al Ce O O", "tags": "10011111001101001000000010101101100110010001010000011001001111001111100122122122222111111222112121112121222112121222112211221121211122121222111111111111111111111111111", "positions_angstrom": [[6.187, 5.903, 9.506], [6.033, 1.217, 6.143], [3.886, 8.082, 8.459], [6.09, 6.629, 12.219], [0.75, 0.334, 13.224], [1.0, 6.528, 11.675], [10.176, 0.461, 9.549], [6.903, 7.381, 9.3], [4.447, 2.524, 7.87], [1.002, 2.716, 5.106], [0.444, 2.066, 11.3], [8.55, 0.628, 12.74], [8.086, 0.843, 7.829], [1.556, 7.953, 9.616], [3.244, 1.565, 8.399], [6.092, 9.52, 7.675], [1.828, 4.196, 11.019], [9.304, 9.105, 7.878], [6.905, 5.936, 5.872], [1.547, 9.244, 5.71], [5.449, 5.414, 8.122], [9.769, 4.477, 8.339], [0.288, 3.91, 7.239], [2.596, 6.413, 5.833], [5.911, 0.924, 12.598], [10.462, 9.365, 5.431], [8.021, 9.743, 10.064], [6.982, 0.121, 6.845], [5.055, 7.023, 13.386], [7.697, 2.849, 11.799], [2.14, 1.703, 5.721], [9.603, 4.734, 11.542], [5.485, 7.531, 14.924], [4.805, 9.402, 8.646], [7.857, 9.764, 5.777], [9.088, 3.387, 9.355], [2.674, 8.791, 11.898], [8.753, 5.523, 7.649], [1.642, 5.239, 5.235], [1.927, 2.586, 11.087], [5.622, 3.816, 5.97], [9.032, 7.354, 5.814], [8.516, 5.862, 6.085], [7.309, 1.676, 12.939], [4.952, 2.414, 6.319], [1.897, 1.43, 13.612], [9.152, 8.893, 6.243], [4.192, 6.049, 5.814], [2.104, 0.169, 5.169], [2.278, 7.878, 5.128], [9.487, 4.816, 5.224], [2.779, 1.966, 9.862], [10.478, 8.795, 11.535], [5.515, 5.344, 6.486], [2.284, 7.912, 8.21], [5.395, 9.434, 10.163], [2.138, 6.531, 7.388], [2.01, 1.713, 7.357], [8.944, 10.352, 8.809], [1.399, 8.064, 11.222], [0.555, 5.186, 10.88], [8.375, 3.912, 10.773], [3.814, 0.082, 8.237], [1.738, 9.137, 7.314], [0.2, 5.408, 9.324], [2.848, 2.643, 16.337], [7.344, 5.797, 12.712], [3.955, 1.114, 18.33], [6.847, 8.667, 10.304], [0.465, 4.179, 5.649], [3.65, 2.209, 5.372], [6.837, 8.133, 11.838], [7.319, 10.044, 23.854], [2.071, 3.033, 23.872], [7.304, 8.193, 19.641], [2.072, 10.038, 23.86], [4.515, 6.53, 23.921], [10.492, 9.926, 18.541], [5.944, 3.033, 22.38], [9.759, 3.037, 23.918], [7.319, 3.04, 23.848], [0.699, 10.038, 22.388], [9.76, 6.54, 23.912], [1.205, 1.179, 18.39], [9.3, 8.489, 19.383], [6.581, 10.049, 20.151], [3.208, 6.602, 19.399], [0.537, 8.054, 15.645], [7.092, 4.801, 19.709], [2.071, 6.54, 23.87], [4.515, 3.028, 23.916], [0.701, 3.04, 22.397], [2.149, 4.835, 19.695], [1.272, 8.309, 18.273], [10.084, 4.788, 22.102], [2.586, 1.32, 19.892], [2.108, 8.286, 21.908], [1.036, 9.994, 20.262], [3.383, 3.233, 19.7], [7.464, 2.021, 14.544], [7.356, 8.288, 21.903], [3.135, 7.001, 17.256], [10.082, 8.289, 22.096], [8.442, 6.074, 18.97], [2.11, 4.79, 21.915], [8.614, 8.288, 23.485], [3.363, 1.281, 23.493], [7.252, 1.407, 19.656], [7.954, 10.329, 16.007], [7.357, 4.796, 21.899], [10.082, 0.278, 11.566], [4.514, 10.03, 23.918], [6.202, 6.578, 20.285], [9.76, 10.038, 23.911], [8.61, 1.288, 23.482], [7.354, 1.289, 21.896], [9.66, 8.867, 14.28], [4.689, 6.681, 16.002], [10.083, 1.291, 22.098], [4.828, 1.281, 22.097], [3.008, 0.466, 14.291], [0.927, 2.973, 20.298], [4.833, 4.784, 22.105], [3.363, 8.28, 23.494], [6.034, 2.97, 20.201], [10.234, 6.703, 18.525], [8.611, 4.788, 23.485], [2.638, 8.545, 19.908], [5.945, 10.034, 22.386], [0.759, 6.418, 20.236], [6.782, 1.822, 17.712], [4.987, 9.102, 14.795], [2.107, 1.293, 21.908], [4.831, 8.282, 22.103], [3.78, 8.775, 18.031], [7.321, 6.539, 23.864], [0.381, 10.131, 16.373], [0.702, 6.539, 22.393], [5.95, 6.534, 22.391], [3.366, 4.781, 23.498], [10.155, 2.644, 18.749], [10.051, 2.553, 16.635], [9.097, 0.819, 18.953], [6.015, 4.661, 18.048], [7.118, 7.621, 15.038], [6.783, 1.171, 16.079], [9.765, 0.934, 15.14], [1.425, 3.997, 16.222], [3.482, 10.424, 16.613], [4.69, 3.138, 17.822], [9.41, 7.881, 16.855], [3.597, 10.14, 20.371], [5.279, 6.178, 10.86], [7.244, 4.833, 10.059], [2.776, 2.045, 12.376], [2.499, 8.382, 15.735], [1.126, 6.367, 16.736], [8.5, 3.237, 19.622], [0.475, 4.547, 18.348], [4.353, 9.928, 12.954], [5.092, 1.058, 15.86], [1.011, 2.506, 14.4], [10.508, 6.428, 14.382], [7.825, 8.566, 16.409], [9.105, 7.175, 13.214], [6.812, 8.446, 17.781], [3.017, 4.873, 17.609]]}, "run_times": ["melt and quench of 2 cells with the learned potential PET-MAD, 64 runs (167 atoms): 2,063 to 5,557 s each on 4 vCPUs (AMD EPYC, Intel Xeon).", "r²SCAN relaxation, 128 runs (167 atoms): 404 to 10,695 s each on 16 vCPUs (AMD EPYC, Intel Xeon).", "HSE06 single point, 3 runs (167 atoms): 471 to 1,102 s each on 16 vCPUs (AMD EPYC, Intel Xeon)."]}